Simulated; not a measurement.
{"formula": "Ca2Au2Sn3", "space_group": "C2/m", "property": "Bader charges", "method": {"name": "r²SCAN, with Bader's analysis of the density", "program": "our DFT code", "known_error": "In our tests on over 100 crystals, our DFT code's and VASP's mean charges of an element differed by 0.01 e in the median, and by about 0.3 e at most, in perchlorates, where our DFT code's match a calculation with all the electrons."}, "notes": ["Sites are numbered by element in the order of the structure's list, and are given only where an element's atoms differ by 0.05 e or more.", "A Bader charge is not an oxidation state: in a salt it's usually smaller, and in an alloy it also counts how the atoms share the space.", "Our own script averages the atoms' charges, and gives any maximum of the density on a bond between two like atoms of a non-metal or metalloid to those atoms.", "Electrons between the atoms, as in an electride, count as an atom's unless the density has a maximum there.", "The values leave out spin–orbit coupling.", "The remaining notes are on the crystal's structure and ground state.", "r²SCAN puts grey tin, the reference for Sn, about 0.1 eV per atom too far below white tin, the metal (against the real difference in Mehl et al., arXiv:2010.07168). So a metal's formation energy can be about 0.1 eV too high for each Sn atom, as our fit to measured intermetallics also finds, with a wide scatter. That changes its energy above the hull only where elemental Sn is a competing phase."], "values": {"mean_charges_e": {"Ca": 1.41, "Au": -1.25, "Sn": -0.11}, "charges_of_unlike_sites_e": {"Sn1": -0.26, "Sn2": -0.03}, "mean_basin_volumes_Å3": {"Ca": 14.8, "Au": 29.4, "Sn": 28.4}}, "structure": {"cell": {"a": 11.025, "b": 4.379, "c": 7.752, "beta": 111.79}, "sites": [["Ca", "4i", 0.3537, 0, 0.1974], ["Au", "4i", 0.3388, 0, 0.7694], ["Sn", "2a", 0, 0, 0], ["Sn", "4i", 0.1163, 0, 0.4442]], "relaxed_in": "r²SCAN", "starting_structure": "a calculated one from the Alexandria database"}, "ground_state": {"method": "r²SCAN", "program": "our DFT code", "energy_above_hull_meV_per_atom": 133, "magnetic_order": "none"}, "run_times": {"this_property": ["Our DFT code, r²SCAN single point with Bader charges (7 atoms, 525 k-points): 20 s on 16 vCPUs (Intel Xeon)."]}}